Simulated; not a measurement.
{"material": "amorphous La₈₀Al₁₃Hf₇ oxide", "family": "amorphous high-κ oxides", "design": {"base": "La", "second": "Hf", "second_percent": 7, "third": "Al", "third_percent": 13, "fourth": null, "fourth_percent": 0, "nitrogen": 0}, "nominal_atomic_percent": {"Al": 5.13, "Hf": 2.76, "La": 31.56, "O": 60.55}, "method": "One cell of this glass, which learned potentials quenched from the melt and DFT then relaxed. One cell's values scatter about the glass's. Springs kept the hot anions from pairing. So fast a quench leaves more disorder than a real glass has, and the composition may really crystallise or unmix. VASP then calculated the cells in r²SCAN+rVV10 at one k-point, without spin. A cell counts as relaxed if no force is over 0.15 eV/Å. A learned potential proposes how the ions follow a strain or a field, and directions in which it slides are pinned. That can leave one cell's modulus a fifth too high. The moduli are Voigt's averages, an upper bound. Neighbours are counted within 1.32 times the cation's usual distance to its three nearest anions, and their means are over the cations. The mean bond length averages each kind of bond's median. The formation energy is from the elements' crystals and molecules, whose runs had their own cutoff and k-meshes, with no correction. The electrons' responses are plain r²SCAN's. The spectrum is of independent electrons on a finer mesh, with the empty bands raised by HSE06's shift. Tauc's line is fitted where α is 30,000 to 200,000 per cm, and no gap is given where it ends well below the cells' lowest transitions. The index is at 633 nm, from ε∞ in a finite field, with that spectrum's dispersion.", "check_against_measurements": {"summary": "Against measurements on dense films and bulk glasses of oxides and oxynitrides, this method's mean error, and its root-mean-square error in a change, were: density 1% low and 5% (45 cases); Young's modulus 18% low and 21% (29 cases); index 1% high and 3% (34 cases); dielectric constant κ 3% low and 37% (76 cases); Tauc gap 13% low and 23% (31 cases, and 1 with no value). Over amorphous materials of all sorts, they were 1% high and 2% for 50 bond lengths, and 1% high and 13% for 53 coordination numbers. No formation energy or thermal conductivity was compared.", "properties": {"density": {"bar": "met", "least_change_taken_as_resolved": "12%"}, "Young's modulus": {"bar": "missed, with an error in a change of 21% (23% among films), against a bar of 11% and 64% for predicting no change", "least_change_taken_as_resolved": "26%"}, "refractive index": {"bar": "missed, with an error in a change of 4.1% among films, against a bar of 3.5% and 19% for predicting no change", "least_change_taken_as_resolved": "7%"}, "dielectric constant κ": {"bar": "missed, with an error in a change of 37% (45% among films), against a bar of 15% and 90% for predicting no change", "least_change_taken_as_resolved": "57%"}, "Tauc gap": {"bar": "missed, with an error in a change of 23%, against a bar of 9% and 39% for predicting no change", "least_change_taken_as_resolved": "26%"}, "mean bond length": {"bar": "missed, with an error in a change of 2.7% among films, against a bar of 2% and 22% for predicting no change", "least_change_taken_as_resolved": "4%"}, "mean coordination number": {"bar": "missed, with an error in a change of 13% (15% among films), against a bar of 10% and 69% for predicting no change", "least_change_taken_as_resolved": "17%"}}}, "known_limit": "In the comparison with measurements, five of nine films with much La or Zr had a calculated κ of 1.6 to 1.8 times the measured one, though two of LaLuO₃ had a third too little. So a rise in κ that comes from adding either may not be real.", "atoms_in_the_cell": {"Al": 5, "Hf": 3, "La": 31, "O": 60}, "density_g_per_cm3": 6.178, "youngs_modulus_gpa": 84.741, "mean_coordination": 6.154, "mean_bond_length_angstrom": 2.389, "formation_energy_ev_per_atom": -3.65, "bulk_modulus_gpa": 78.268, "shear_modulus_gpa": 32.11, "failures": [], "structure_from_the_learned_potential": {"cubic_cell_side_angstrom": 11.669, "positions_angstrom": {"Al": [[9.782, 2.244, 1.267], [8.139, 7.047, 10.229], [10.464, 9.5, 9.758], [1.086, 3.257, 1.526], [1.862, 6.249, 1.532]], "Hf": [[4.041, 11.376, 7.796], [7.433, 7.214, 5.646], [3.834, 2.942, 7.652]], "La": [[10.442, 7.665, 1.16], [1.801, 9.065, 10.66], [7.257, 1.348, 2.873], [7.416, 9.648, 1.123], [7.749, 4.654, 0.8], [11.309, 11.206, 1.471], [1.918, 5.348, 4.594], [3.933, 10.855, 1.816], [4.346, 7.329, 7.25], [2.353, 1.262, 10.648], [7.455, 1.432, 6.812], [9.224, 4.902, 7.062], [10.207, 5.067, 3.613], [0.566, 3.31, 7.176], [4.725, 7.042, 2.916], [10.88, 4.84, 10.617], [7.494, 9.579, 8.558], [6.22, 1.085, 10.744], [2.864, 1.918, 4.311], [9.86, 9.329, 4.444], [9.898, 1.455, 9.585], [5.94, 10.19, 4.959], [5.14, 7.136, 11.151], [6.519, 4.395, 8.955], [0.606, 11.145, 7.639], [0.066, 7.381, 7.183], [10.451, 1.521, 4.605], [2.176, 9.269, 4.643], [4.536, 3.589, 1.519], [2.537, 5.202, 10.007], [6.005, 4.352, 4.781]], "O": [[2.255, 7.199, 6.106], [0.935, 6.953, 0.196], [4.33, 9.139, 3.791], [0.974, 4.874, 2.294], [3.0, 1.069, 6.793], [6.224, 11.023, 2.524], [6.674, 2.511, 0.908], [6.05, 11.256, 7.481], [6.21, 5.153, 2.407], [0.198, 9.43, 6.019], [8.58, 5.4, 9.877], [9.369, 8.148, 9.724], [10.452, 3.52, 8.667], [2.735, 11.389, 3.751], [1.222, 3.607, 11.456], [9.65, 10.756, 8.827], [8.795, 3.037, 5.802], [9.056, 3.033, 2.672], [3.677, 9.831, 6.557], [2.221, 3.063, 8.896], [5.705, 2.944, 6.809], [11.295, 5.283, 5.972], [4.475, 1.453, 9.052], [3.415, 5.819, 0.776], [11.013, 1.226, 6.892], [5.067, 8.754, 1.056], [6.922, 10.524, 10.649], [11.112, 9.578, 11.375], [6.648, 7.471, 9.385], [2.76, 10.831, 9.202], [5.399, 6.597, 5.149], [8.223, 5.602, 4.654], [7.026, 5.644, 7.071], [7.788, 7.303, 0.273], [6.337, 8.594, 6.74], [9.549, 9.56, 2.106], [9.924, 5.445, 1.231], [9.138, 0.609, 1.128], [5.271, 2.273, 3.658], [9.617, 3.013, 11.397], [7.476, 8.606, 4.164], [0.336, 0.612, 9.726], [2.528, 2.434, 2.042], [4.313, 1.007, 0.293], [11.181, 11.173, 3.763], [5.702, 4.798, 11.057], [0.593, 2.928, 4.68], [3.412, 7.495, 9.59], [4.266, 4.857, 8.374], [7.617, 2.165, 9.039], [10.766, 7.35, 3.442], [11.461, 2.056, 1.745], [0.277, 9.098, 8.875], [2.282, 7.246, 2.952], [3.841, 4.709, 3.629], [0.639, 5.694, 8.848], [1.94, 10.825, 0.503], [2.808, 3.725, 6.139], [8.058, 0.106, 4.931], [9.245, 7.613, 6.491]]}}, "structure_relaxed_by_dft": {"cubic_cell_side_angstrom": 11.686, "positions_angstrom": {"Al": [[9.812, 2.245, 1.267], [8.134, 7.06, 10.249], [10.472, 9.505, 9.778], [1.103, 3.266, 1.525], [1.868, 6.264, 1.535]], "Hf": [[4.038, 11.411, 7.819], [7.449, 7.224, 5.656], [3.832, 2.96, 7.664]], "La": [[10.464, 7.671, 1.142], [1.813, 9.084, 10.666], [7.282, 1.357, 2.882], [7.423, 9.645, 1.133], [7.77, 4.658, 0.799], [11.333, 11.22, 1.456], [1.929, 5.36, 4.598], [3.937, 10.882, 1.832], [4.348, 7.373, 7.277], [2.348, 1.279, 10.662], [7.456, 1.432, 6.808], [9.232, 4.895, 7.05], [10.228, 5.072, 3.613], [0.563, 3.303, 7.182], [4.734, 7.066, 2.935], [10.884, 4.823, 10.628], [7.509, 9.597, 8.586], [6.226, 1.074, 10.768], [2.882, 1.936, 4.318], [9.888, 9.319, 4.424], [9.894, 1.457, 9.59], [5.975, 10.212, 4.977], [5.149, 7.128, 11.18], [6.525, 4.391, 8.963], [0.603, 11.145, 7.666], [0.061, 7.394, 7.185], [10.48, 1.506, 4.606], [2.188, 9.297, 4.66], [4.551, 3.605, 1.523], [2.529, 5.231, 10.015], [6.032, 4.359, 4.795]], "O": [[2.26, 7.198, 6.122], [0.949, 6.978, 0.201], [4.35, 9.164, 3.809], [0.982, 4.884, 2.296], [2.998, 1.067, 6.785], [6.242, 11.065, 2.49], [6.68, 2.506, 0.91], [6.05, 11.274, 7.49], [6.22, 5.166, 2.407], [0.2, 9.447, 6.034], [8.577, 5.404, 9.936], [9.372, 8.157, 9.764], [10.439, 3.525, 8.66], [2.769, 11.419, 3.78], [1.251, 3.628, 11.474], [9.65, 10.761, 8.846], [8.793, 3.027, 5.766], [9.081, 3.043, 2.665], [3.661, 9.832, 6.611], [2.205, 3.074, 8.892], [5.71, 2.955, 6.82], [11.303, 5.297, 5.975], [4.47, 1.476, 9.058], [3.413, 5.817, 0.772], [11.042, 1.216, 6.889], [5.051, 8.761, 1.056], [6.954, 10.545, 10.674], [11.124, 9.597, 11.391], [6.645, 7.483, 9.401], [2.749, 10.874, 9.226], [5.42, 6.608, 5.166], [8.238, 5.612, 4.645], [7.05, 5.655, 7.082], [7.767, 7.302, 0.28], [6.371, 8.609, 6.756], [9.566, 9.559, 2.096], [9.951, 5.45, 1.217], [9.167, 0.613, 1.156], [5.294, 2.266, 3.687], [9.619, 3.004, 11.409], [7.488, 8.618, 4.172], [0.309, 0.605, 9.782], [2.545, 2.444, 2.044], [4.299, 0.989, 0.267], [11.214, 11.177, 3.757], [5.705, 4.79, 11.071], [0.576, 2.944, 4.669], [3.424, 7.527, 9.606], [4.27, 4.861, 8.395], [7.616, 2.161, 9.045], [10.801, 7.355, 3.426], [11.496, 2.061, 1.723], [0.266, 9.107, 8.891], [2.293, 7.267, 2.951], [3.85, 4.717, 3.63], [0.615, 5.713, 8.871], [1.932, 10.805, 0.538], [2.814, 3.73, 6.141], [8.048, 0.077, 4.947], [9.265, 7.631, 6.491]]}}, "run_times": ["melt and quench on the learned potential PET-MAD-S 1.6 (with VASP's single points, to correct its pressure), 6 runs (96 to 99 atoms): 6,601 to 13,458 s each on 4 vCPUs (AMD EPYC).", "r²SCAN+rVV10 relaxation in VASP, 6 runs (96 to 99 atoms): 644 to 2,535 s each on 16 vCPUs (AMD EPYC, Intel Xeon).", "r²SCAN response to a field in VASP, 4 runs (96 to 99 atoms): 1,674 to 3,567 s each on 16 vCPUs (AMD EPYC, Intel Xeon).", "r²SCAN+rVV10 force constants in VASP, 4 runs (96 to 99 atoms): 816 to 1,522 s each on 16 vCPUs (Intel Xeon).", "r²SCAN+rVV10 elastic constants in VASP, 6 runs (96 to 99 atoms): 1,346 to 3,901 s each on 16 vCPUs (AMD EPYC, Intel Xeon).", "HSE06 levels in VASP, 4 runs (96 to 99 atoms): 327 to 463 s each on 16 vCPUs (AMD EPYC, Intel Xeon).", "r²SCAN optical spectrum in VASP, 4 runs (96 to 99 atoms): 1,166 to 1,642 s each on 16 vCPUs (AMD EPYC, Intel Xeon)."]}